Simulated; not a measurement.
{"material": "amorphous SiO₂/largely crystalline HfO₂ with an oxide layer of 50% Al and 50% In", "family": "dipole layers between amorphous silica and largely crystalline hafnia", "design": {"dopant": "Al", "codopant": "In", "share": 50}, "added_cations_1e14_per_cm2": {"Al": 3.63, "In": 3.63}, "method": "Learned potentials made this structure. NEP89 quenched the two films, and PET-MAD relaxed them, and then, with every mass set to 25 u, melted the middle of the stack at 5000 K, held it at 3200 K for 4.5 ps, cooled it to 1400 K in 9 ps and then to 100 K, and relaxed it. r²SCAN at 500 eV (PAW, Γ point, dipole correction) then relaxed it for up to 12 steps, towards 0.12 eV/Å. Atoms tagged 0 stayed where the potentials put them, and those tagged 2 moved as one body. The undoped stacks' and crystalline oxides' values were calculated beforehand in the DFT code, with the same PAW files. A threshold shift is the vacuum step of a blank, which is the same stack with a layer of HfO₂, less this stack's.", "check_against_measurements": "This method missed its check: for six elements, differences between mean shifts were 0.32 V off, where 0.25 was allowed and predicting no change gives 0.44. That supports a large change's direction, and not its size. The other quantities are unchecked. Measured with Al alone, in other stacks: +40 mV for each 10¹⁴/cm² (Suarez-Segovia et al., IEEE Electron Device Letters), and +0.12 V for 0.56 nm of its oxide (Zheng et al., IEEE Transactions on Electron Devices, 2022). No measured shift was compared for In.", "limits": "There is no silicon channel, gate metal or fixed charge, and the layer was put at the interface by hand. The potentials have no explicit long-range electrostatics. PET-MAD's energies favour large dipoles more than r²SCAN's do, so it probably exaggerates differences between layers. The slab's free faces can set its gap. The melt's height is fixed by an assumed volume for each oxide, which the added thickness mostly repeats.", "note": "This is one small glass. Its step scatters from glass to glass by 0.6 to 1.2 V, depending on the layer, so only the mean of many is a prediction. A state's shares are as the DFT code divides it among the atoms, and another division would give other shares.", "zero_of_the_shifts": "The blank only adds HfO₂ to HfO₂, which should shift nothing, yet its vacuum step lies 0.26 ± 0.05 V from that of the stack with no layer, for an unknown cause. So the zero of these shifts is unsure by about that much, and those from the blank were mostly more negative than the measured ones.", "threshold_shift_of_all_cells_V": {"mean": 0.037, "standard_error": 0.075, "cells": 128, "mean_from_the_stack_with_no_layer": 0.302}, "r2SCAN": {"vacuum_step_hafnia_less_silica_eV": -1.554, "slab_gap_eV": 3.013, "highest_filled_state_shares": {"O": 0.96, "Si": 0.0, "Hf": 0.04, "In": 0.0, "Al": 0.0}, "lowest_empty_state_shares": {"O": 0.56, "Si": 0.02, "Hf": 0.06, "In": 0.34, "Al": 0.02}, "threshold_shift_V": 0.259, "largest_force_left_eV_per_angstrom": 0.07, "dopants": {"Al": {"effective_coordination_number": 4.07, "oxygen_bond_angstrom": 1.784, "share_of_its_oxygens_on_Si": 0.38, "share_of_its_oxygens_on_Hf": 0.38}, "In": {"effective_coordination_number": 4.31, "oxygen_bond_angstrom": 2.12, "share_of_its_oxygens_on_Si": 0.4, "share_of_its_oxygens_on_Hf": 0.47}}, "Si_O_Si_bridges": 44, "oxygens_on_one_Si": 8, "O_O_bonds": 0}, "structure_from_the_learned_potentials": {"cell_angstrom": [10.5, 10.5, 29.0], "elements": "O O Si O O O O Si O O O Si O O O Si O Si Si O O O O O O O Si O Si Si O O O Si O O Si O Si O Si O O O O Si O O Si O Si O O O O Si O O Si O O Si Si O O Si Si O Si Si O O O O Hf O O O O O O O O O Hf Hf O Hf Hf O O Hf O Hf O O O Hf O Hf Hf O O O O O O Hf Hf O O O Hf Hf O O Hf O Hf O O Hf O O O Hf O O O O Hf Hf O Hf O O O Hf O O O O Hf Hf O In O Al Al O O In Al O Al In O O O In O O O O", "tags": "10001001100001100100101100100110101011111001100111110011100001001111001122121112221222121112211211212121222122111212121122221221111222112111212111111111111111111111", "positions_angstrom": [[6.352, 9.102, 10.014], [10.329, 9.98, 5.594], [3.38, 1.358, 6.297], [6.757, 5.049, 8.491], [0.525, 9.52, 10.249], [6.169, 8.656, 5.794], [4.841, 9.188, 7.976], [3.429, 8.34, 11.794], [3.879, 9.427, 12.962], [3.032, 5.545, 5.369], [8.821, 7.913, 5.67], [7.364, 7.682, 6.337], [7.902, 3.769, 6.522], [8.352, 7.754, 10.521], [3.206, 2.105, 10.617], [0.332, 0.782, 6.412], [10.494, 8.426, 7.702], [4.17, 2.068, 9.307], [10.331, 9.633, 8.792], [9.469, 2.91, 8.518], [9.119, 5.055, 10.482], [4.723, 3.605, 9.118], [5.854, 5.234, 11.035], [5.142, 0.81, 9.647], [10.488, 4.592, 6.814], [1.016, 7.548, 5.403], [9.948, 3.794, 9.802], [3.54, 8.05, 6.031], [9.413, 3.357, 6.958], [4.854, 5.48, 12.336], [7.886, 3.818, 12.477], [0.295, 0.471, 8.016], [9.632, 2.646, 10.93], [10.304, 8.426, 6.072], [4.164, 6.924, 11.989], [1.853, 0.997, 5.977], [0.693, 9.219, 11.848], [3.847, 4.202, 12.215], [3.001, 2.854, 12.019], [3.007, 6.944, 15.76], [0.456, 3.668, 13.27], [9.912, 2.078, 6.09], [6.963, 6.157, 6.034], [7.04, 3.002, 10.189], [0.844, 4.506, 9.294], [3.625, 4.202, 6.135], [1.872, 6.428, 7.534], [1.827, 8.044, 11.905], [7.707, 8.617, 9.32], [3.764, 9.057, 10.372], [6.102, 4.254, 9.752], [1.249, 10.361, 12.833], [3.558, 1.579, 7.904], [3.666, 2.724, 5.446], [5.372, 5.563, 13.854], [4.966, 9.707, 9.498], [3.288, 1.925, 13.389], [4.324, 0.111, 5.83], [2.386, 6.914, 6.051], [5.187, 4.408, 6.502], [7.48, 7.823, 7.937], [8.29, 7.963, 12.124], [4.714, 9.126, 6.375], [2.556, 3.998, 7.358], [9.697, 8.808, 12.472], [8.794, 5.106, 12.1], [8.044, 2.575, 11.411], [1.452, 3.261, 12.068], [6.7, 4.818, 6.88], [1.29, 4.928, 7.77], [10.201, 5.028, 12.902], [8.73, 9.828, 9.029], [6.431, 5.73, 23.567], [1.181, 8.484, 21.806], [3.02, 3.536, 18.039], [1.173, 5.756, 21.615], [10.169, 2.817, 16.462], [1.24, 4.805, 17.779], [4.96, 4.854, 17.756], [4.685, 8.486, 21.794], [4.683, 0.51, 21.609], [6.431, 0.48, 23.562], [5.927, 7.757, 15.966], [2.928, 5.731, 23.561], [9.934, 9.604, 22.104], [8.179, 1.767, 23.199], [1.545, 7.435, 17.936], [8.18, 7.016, 23.196], [1.041, 0.475, 19.371], [7.14, 2.177, 16.93], [1.573, 2.275, 18.601], [4.681, 1.768, 23.193], [4.68, 3.234, 21.804], [4.803, 0.527, 19.458], [6.392, 4.598, 19.995], [9.931, 8.168, 23.631], [6.41, 7.09, 19.594], [8.148, 0.44, 19.509], [6.429, 8.171, 23.618], [4.624, 6.105, 19.552], [4.681, 7.02, 23.188], [6.641, 1.774, 19.627], [6.429, 2.921, 23.628], [6.411, 9.719, 19.897], [1.177, 3.231, 21.803], [9.928, 5.726, 23.567], [8.187, 8.48, 21.806], [10.118, 8.224, 17.75], [9.926, 4.35, 22.096], [9.927, 2.919, 23.624], [3.013, 4.572, 19.815], [10.047, 4.626, 19.992], [8.212, 5.993, 19.452], [2.927, 4.352, 22.096], [9.886, 9.773, 19.894], [2.934, 8.17, 23.618], [3.027, 8.69, 17.138], [9.934, 0.478, 23.575], [10.108, 3.433, 18.266], [10.237, 7.238, 16.068], [2.928, 2.92, 23.623], [2.934, 9.603, 22.093], [8.186, 0.505, 21.618], [4.682, 5.756, 21.611], [10.035, 7.07, 19.446], [1.179, 1.767, 23.195], [2.935, 0.479, 23.56], [2.966, 7.093, 20.105], [1.462, 4.136, 14.52], [8.155, 7.443, 17.914], [6.402, 3.329, 18.329], [6.431, 4.352, 22.098], [8.177, 3.227, 21.804], [1.178, 7.018, 23.195], [9.662, 1.718, 19.195], [6.571, 0.112, 14.961], [8.178, 5.755, 21.614], [1.356, 6.122, 19.543], [7.828, 10.04, 17.659], [2.914, 10.298, 19.876], [1.176, 0.509, 21.614], [1.102, 9.851, 17.704], [6.437, 9.603, 22.093], [6.326, 8.394, 17.99], [7.672, 1.141, 11.947], [5.332, 9.055, 14.466], [4.436, 7.447, 18.003], [2.59, 0.109, 13.974], [10.425, 1.648, 15.24], [4.474, 2.283, 18.529], [3.324, 9.687, 15.38], [8.169, 0.074, 13.526], [7.597, 0.655, 16.277], [1.673, 1.286, 15.164], [2.604, 2.77, 14.876], [1.235, 5.897, 15.893], [4.733, 9.898, 17.806], [9.147, 0.433, 15.337], [10.068, 2.428, 13.721], [4.813, 5.896, 15.83], [8.231, 4.425, 18.138], [3.472, 3.604, 16.082], [7.168, 8.821, 12.918], [8.171, 6.463, 12.668]]}, "structure_after_r2SCAN": {"cell_angstrom": [10.5, 10.5, 29.0], "elements": "O O Si O O O O Si O O O Si O O O Si O Si Si O O O O O O O Si O Si Si O O O Si O O Si O Si O Si O O O O Si O O Si O Si O O O O Si O O Si O O Si Si O O Si Si O Si Si O O O O Hf O O O O O O O O O Hf Hf O Hf Hf O O Hf O Hf O O O Hf O Hf Hf O O O O O O Hf Hf O O O Hf Hf O O Hf O Hf O O Hf O O O Hf O O O O Hf Hf O Hf O O O Hf O O O O Hf Hf O In O Al Al O O In Al O Al In O O O In O O O O", "tags": "10001001100001100100101100100110101011111001100111110011100001001111001122121112221222121112211211212121222122111212121122221221111222112111212111111111111111111111", "positions_angstrom": [[6.377, 9.062, 10.026], [10.329, 9.98, 5.594], [3.38, 1.358, 6.297], [6.757, 5.049, 8.491], [0.571, 9.491, 10.222], [6.169, 8.656, 5.794], [4.841, 9.188, 7.976], [3.487, 8.221, 11.72], [3.967, 9.265, 12.908], [3.032, 5.545, 5.369], [8.821, 7.913, 5.67], [7.364, 7.682, 6.337], [7.902, 3.769, 6.522], [8.378, 7.641, 10.47], [3.22, 2.012, 10.54], [0.332, 0.782, 6.412], [10.494, 8.426, 7.702], [4.218, 2.043, 9.276], [10.331, 9.633, 8.792], [9.469, 2.91, 8.518], [9.169, 4.995, 10.527], [4.723, 3.605, 9.118], [5.955, 5.181, 11.006], [5.203, 0.791, 9.607], [10.488, 4.592, 6.814], [1.016, 7.548, 5.403], [9.984, 3.76, 9.803], [3.54, 8.05, 6.031], [9.413, 3.357, 6.958], [4.926, 5.38, 12.27], [7.914, 3.688, 12.464], [0.295, 0.471, 8.016], [9.668, 2.581, 10.898], [10.304, 8.426, 6.072], [4.216, 6.806, 11.91], [1.853, 0.997, 5.977], [0.768, 9.099, 11.795], [3.937, 4.095, 12.129], [3.067, 2.761, 11.939], [3.293, 6.722, 15.659], [0.555, 3.498, 13.208], [9.912, 2.078, 6.09], [6.963, 6.157, 6.034], [7.069, 2.947, 10.134], [0.862, 4.492, 9.289], [3.625, 4.202, 6.135], [1.872, 6.428, 7.534], [1.885, 7.907, 11.789], [7.727, 8.577, 9.329], [3.8, 9.014, 10.338], [6.135, 4.209, 9.724], [1.354, 10.181, 12.825], [3.558, 1.579, 7.904], [3.666, 2.724, 5.446], [5.495, 5.446, 13.759], [5.008, 9.687, 9.491], [3.388, 1.787, 13.251], [4.324, 0.111, 5.83], [2.386, 6.914, 6.051], [5.187, 4.408, 6.502], [7.48, 7.823, 7.937], [8.359, 7.83, 12.072], [4.714, 9.126, 6.375], [2.556, 3.998, 7.358], [9.762, 8.695, 12.403], [8.843, 4.975, 12.14], [8.071, 2.489, 11.346], [1.524, 3.208, 11.956], [6.7, 4.818, 6.88], [1.29, 4.928, 7.77], [10.232, 4.843, 12.963], [8.74, 9.806, 9.074], [6.818, 5.324, 23.41], [1.568, 8.078, 21.65], [3.374, 3.183, 17.897], [1.559, 5.35, 21.458], [10.432, 2.543, 16.314], [1.592, 4.482, 17.647], [5.311, 4.506, 17.6], [5.072, 8.08, 21.638], [5.07, 0.105, 21.453], [6.818, 0.074, 23.406], [6.242, 7.538, 15.815], [3.315, 5.325, 23.404], [10.32, 9.198, 21.947], [8.566, 1.361, 23.043], [1.895, 7.131, 17.872], [8.566, 6.61, 23.04], [1.409, 0.123, 19.217], [7.482, 1.886, 16.765], [1.926, 1.925, 18.445], [5.068, 1.363, 23.037], [5.066, 2.828, 21.648], [5.181, 0.174, 19.301], [6.764, 4.23, 19.852], [10.317, 7.763, 23.475], [6.77, 6.728, 19.444], [8.515, 0.076, 19.36], [6.815, 7.765, 23.462], [4.992, 5.746, 19.413], [5.067, 6.615, 23.032], [7.018, 1.412, 19.453], [6.815, 2.515, 23.471], [6.787, 9.349, 19.747], [1.563, 2.826, 21.647], [10.315, 5.321, 23.41], [8.574, 8.075, 21.65], [10.471, 7.903, 17.672], [10.313, 3.945, 21.94], [10.314, 2.513, 23.468], [3.385, 4.202, 19.664], [10.431, 4.243, 19.854], [8.567, 5.637, 19.312], [3.314, 3.946, 21.94], [10.261, 9.389, 19.713], [3.321, 7.764, 23.461], [3.344, 8.395, 17.033], [10.321, 0.072, 23.419], [10.473, 3.077, 18.131], [10.6, 6.99, 15.962], [3.315, 2.514, 23.467], [3.32, 9.197, 21.936], [8.573, 0.099, 21.462], [5.069, 5.35, 21.455], [10.384, 6.69, 19.331], [1.566, 1.361, 23.039], [3.322, 0.073, 23.404], [3.346, 6.719, 19.987], [1.624, 3.91, 14.427], [8.517, 7.11, 17.783], [6.754, 2.99, 18.175], [6.818, 3.946, 21.942], [8.564, 2.822, 21.647], [1.564, 6.612, 23.039], [10.029, 1.34, 19.029], [6.756, -0.079, 14.856], [8.565, 5.349, 21.458], [1.719, 5.764, 19.416], [8.143, 9.724, 17.504], [3.288, 9.925, 19.688], [1.563, 0.103, 21.458], [1.447, 9.536, 17.542], [6.824, 9.198, 21.936], [6.687, 8.049, 17.841], [7.702, 1.039, 11.843], [5.525, 8.855, 14.358], [4.786, 7.088, 17.852], [2.756, -0.124, 13.91], [10.626, 1.373, 15.09], [4.827, 1.927, 18.375], [3.56, 9.491, 15.324], [8.302, -0.044, 13.372], [7.86, 0.344, 16.142], [1.882, 1.053, 15.077], [2.77, 2.554, 14.77], [1.548, 5.612, 15.789], [5.111, 9.559, 17.659], [9.368, 0.15, 15.158], [10.232, 2.195, 13.604], [5.11, 5.688, 15.764], [8.597, 4.079, 18.017], [3.704, 3.368, 15.935], [7.225, 8.706, 12.812], [8.263, 6.359, 12.682]]}, "run_times": ["melt and quench of 2 cells with the learned potential PET-MAD, 64 runs (164 atoms): 1,983 to 5,738 s each on 4 vCPUs (AMD EPYC, Intel Xeon).", "r²SCAN relaxation, 128 runs (164 atoms): 97 to 1,461 s each on 16 vCPUs (AMD EPYC, Intel Xeon).", "HSE06 single point, 4 runs (164 atoms): 412 to 609 s each on 16 vCPUs (AMD EPYC)."]}